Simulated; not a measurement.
{"formula": "BaAg2SnTe3Se", "space_group": "P1", "property": "Pockels effect", "method": {"name": "r²SCAN perturbation theory for χ⁽²⁾, the Raman tensors and the Born charges, and r²SCAN+rVV10 finite displacements for the vibrations at Γ, in a clamped cell at 0 K and at low optical frequency", "program": "The DFT code, with our own scripts for combining those by Veithen, Gonze and Ghosez's formula", "known_error": "The error of these figures isn't known, since our tests against measurement counted no such run."}, "notes": ["Where a cation has a lone pair, as Pb, Bi and Sn can, r²SCAN can greatly overstate the polar distortion, as it did in PbTiO₃ and Sn₂P₂S₆.", "The values leave out spin–orbit coupling.", "The remaining notes are on the crystal's structure and ground state.", "r²SCAN+rVV10 puts Cu's and Ag's filled d levels too high, so such a compound's gap is typically 0.6 to 1.1 eV too narrow, and can close."], "caution": "Some of these results are doubtful; see the notes after them.", "values": {"largest_r_pm_per_V": null, "largest_n3r_pm_per_V": null, "largest_n3r_over_the_permittivity_along_the_field_pm_per_V": null}, "structure": {"cell": {"a": 6.913, "b": 6.9, "c": 6.987, "alpha": 109.08, "beta": 115.9, "gamma": 102.51}, "sites": [["Ag", "1a", 0, 0, 0], ["Ag", "1a", 0.3768, 0.4158, 0.1493], ["Ba", "1a", 0.1834, 0.7509, 0.5073], ["Sn", "1a", 0.7131, 0.2148, 0.5096], ["Te", "1a", 0.1007, 0.5967, 0.916], ["Te", "1a", 0.3176, 0.267, 0.4892], ["Te", "1a", 0.6687, 0.2114, 0.0964], ["Se", "1a", 0.7298, 0.8581, 0.5378]], "relaxed_in": "r²SCAN+rVV10", "starting_structure": "a calculated one from the Open Quantum Materials Database"}, "ground_state": {"method": "r²SCAN+rVV10", "program": "dft", "energy_above_hull_meV_per_atom": 40, "magnetic_order": "none"}, "notes_on_the_results": {"notes": ["This run failed a check, so its figures are only in these notes, as calculated, and aren't given as values. In r²SCAN+rVV10 the gap is only 0.23 eV, under our limit of 0.3 eV, below which a response of third order may be far off. In r²SCAN+rVV10 the least direct gap is only 0.23 eV, under our limit of 0.7 eV, below which a response of third order depends strongly on the gap, and may not be converged. In r²SCAN+rVV10 the least direct gap is only 0.23 eV, under our limit of 0.3 eV, below which the response to a field may not be converged.", "The electrons' response keeps r²SCAN's own gap, which is about 0.3 eV on its k-mesh, though a mesh can miss the band edges. The cell is clamped, as above its acoustic resonances, so the part that a piezoelectric strain adds is left out.", "r in pm/V, with its electrons' and its ions' parts in brackets, and x along a and y in the plane of a and b: r₁₁ = +40.6 (+34.1, +6.55), r₃₃ = −18.7 (−18.4, −0.27), r₂₃ = −13.6 (−12.7, −0.92), r₅₃ = +12.9 (+12.9, −0.01), r₂₂ = +12.5 (+14.7, −2.20), r₁₃ = −12.2 (−9.05, −3.18), and the other independent entries are smaller.", "The largest coefficient for any polarisation of the light and direction of the field is 48.5 pm/V, for light polarised at θ = 65° from z and φ = −176° from x, and a field at θ = 61° from z and φ = 179° from x. The clamped permittivity along that field is 15.3.", "Of that coefficient, taken as positive, the electrons give +42.9 pm/V and the ions +5.53. The ions' largest parts come from the vibrations at 59 cm⁻¹ (+1.77 pm/V, with its kinetic energy 45% on Ag, 25% on Te and 14% on Ba), 28 cm⁻¹ (+1.16 pm/V, with 46% on Ag, 26% on Ba and 19% on Te) and 44 cm⁻¹ (+1.13 pm/V, with 58% on Ag and 27% on Te).", "The electrons' refractive index n at low frequency is 2.828 for light polarised at θ = 87° from z and φ = 46° from x; 2.959 at θ = 38° from z and φ = 139° from x; 3.203 at θ = 52° from z and φ = −46° from x (x lies along a, and z is normal to a and b). A field E changes the refractive index n by −n³rE/2.", "The product n³r reaches 1206 pm/V, for about the same light and field as r.", "The ratio of n³r to the clamped permittivity along the field reaches 79.5 pm/V, for light polarised at θ = 64° from z and φ = 179° from x, and a field at θ = 55° from z and φ = −174° from x. There n is 2.921, the clamped permittivity is 14.9, and r is 47.6 pm/V, of which the electrons give +42.5 pm/V and the ions +5.09. The ions' largest parts come from the vibrations at 59 cm⁻¹ (+1.61 pm/V, with its kinetic energy 45% on Ag, 25% on Te and 14% on Ba) and 28 cm⁻¹ (+1.29 pm/V, with 46% on Ag, 26% on Ba and 19% on Te).", "The remaining notes are on the crystal's structure and ground state.", "The crystal's relaxation moved far from the starting structure."]}, "run_times": {"this_property": ["r²SCAN DFPT Raman tensors and χ⁽²⁾ with their ground state (8 atoms, 4×4×4 k-mesh, 7×7×7 k-mesh for the density and further k-points of its own for the field's response): 50 min on 16 vCPUs (Intel Xeon).", "r²SCAN+rVV10 finite-difference Γ-point phonons with their ground state (8 atoms, 180 k-points): 6.6 min on 16 vCPUs (Intel Xeon).", "r²SCAN DFPT permittivity and Born charges with their ground state (8 atoms, 180 k-points, further k-points of its own for the field's response): 3.6 min on 16 vCPUs (Intel Xeon).", "Together these used 16 vCPU-hours."]}}